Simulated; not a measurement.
{"title": "Cl• breaking the Sn–Si dimer bond of (*Si)₂(*SiCl)SnCl, from the Sn side, on Si(100)-(2×1), with one Cl on each dimer atom", "sort": "a radical's attack on a dimer bond", "process": "chemical etching, by neutral molecules or atoms in a vacuum, with no ions, light or solvent", "equation": "(*Si)₂(*SiCl)SnCl + Cl(g) → (*Si)₂SnCl₂ + *SiCl•", "notation": "A star marks an atom that is bound to the rest of the solid, a dot a dangling bond, and (g) one molecule or atom in the gas.", "surface": "Si(100)-(2×1), with one Cl on each dimer atom. Sn took the place of the reacting Si atom.", "molecules": ["Cl, chlorine atom"], "series": [{"series": "A radical breaks one of a surface atom's bonds (the etchant: Cl; the surface: Si(100)-(2×1), with one Cl on each dimer atom; the site: 1; the atom's end groups: Cl; the atom's bonds to the solid: 3; the atom that the radical attacks: the reacting one; the reacting element: Sn; the kind of bond: one to the solid)", "what_changes": "the bond", "here": "to *SiCl (a dimer bond)"}, {"series": "A radical breaks one of a surface atom's bonds (the etchant: Cl; the surface: Si(100)-(2×1), with one Cl on each dimer atom; the site: 1; the bond: to *SiCl (a dimer bond); the atom's end groups: Cl; the atom's bonds to the solid: 3; the atom that the radical attacks: the reacting one)", "what_changes": "the reacting element", "here": "Sn"}, {"series": "A radical breaks one of a surface atom's bonds (the etchant: Cl; the surface: Si(100)-(2×1), with one Cl on each dimer atom; the site: 1; the atom's end groups at first: Cl; the atom that the radical attacks: the reacting one; the reacting element: Sn; the kind of bond: one to the solid; the earlier steps' gas: Cl₂)", "what_changes": "the number of earlier steps on that atom, and where an atom has unlike bonds the one that breaks", "here": "0, (*Si)₂(*SiCl)SnCl, bond to *SiCl (a dimer bond)"}, {"series": "A radical breaks one of a surface atom's bonds (the etchant: X; the surface: Si(100)-(2×1), with one X on each dimer atom; the site: 1; the bond: to *SiX (a dimer bond); the atom's end groups: X; the atom's bonds to the solid: 3; the atom that the radical attacks: the reacting one; the reacting element: Sn)", "what_changes": "the halogen X", "here": "Cl"}], "method": {"slab": "The slab was cut from the bulk crystal, with 7 atomic layers and an H-capped back. The lowest 2 layers and their H are held. For this record DFT relaxed all but the 32 held atoms of the slab's 80 (SnSi₅₅H₁₆Cl₈), in a periodic cell of 10.87 by 10.87 Å at 90° (1.18 nm²) that is 27.5 Å high.", "dft": "Plane-wave PAW DFT, with a cutoff of 510 eV (around which the plane waves fade out), a 2×2 mesh of k-points shifted from Γ by 0.5 and 0.5 of a step, Gaussian smearing of 0.01 eV and a dipole correction. Each gas is one molecule in a box, at the same cutoff. Structures were converged on r²SCAN+rVV10's own forces, to 0.03 eV/Å unless a doubt says otherwise, by our optimiser, in which a learned potential only chooses the next point. Each energy is then a single point with a search for lower electronic states, magnetic ones included. The values in HSE06-D3(BJ), rev-vdW-DF2 and RPBE are such single points on r²SCAN+rVV10's structures, and not those methods' own minima or saddles. RPBE has no dispersion term, so can put a state that dispersion binds, as it does a large adsorbed molecule, far too high.", "search": "Paths were searched with the potential PET-MAD (PET-MAD-S 1.6, learned from r²SCAN without spin), with D3(BJ) added. From 1 choice of reacting atoms it relaxed 96 poses with the bonds half made, tried to climb from 2 of them to saddles, and drove the bonds from 10 other starts, and found 10 paths, repeats included. One of the lowest paths was then tried in DFT. A lower path, or another reaction altogether, may exist. Any barrier between the gas and the path's start wasn't searched for in DFT. Beside those counts, a second search from 22 new starts, with another learned potential, offered DFT no further path. Paths that begin after some other reaction were refused. The lowest product was also sought by a second search, from new starts. Products with no other broken bond were also sought from every side of the bond. DFT also relaxed 2 adsorbed forms that an earlier search had met on this surface, for this step or another. That gave the adsorbed complex. In a further try DFT led the etchant to the bond along 5 open lines, which PET-MAD had helped to choose. On a line, one of the etchant's atoms was held near points 0.2 Å apart while the rest relaxed roughly, and was then let go. Saddles were sought freely from the humps of any line that ended as asked. Of 5 starts, 2 gave the step's new bonds with no other change, and 3 took the etchant to another atom or bond. That gave no whole path that could be used.", "clusters": "A value “on a cluster” is the slab's in HSE06-D3(BJ), plus the named method's less HSE06-D3(BJ)'s on H12Cl3Si8Sn, which is cut from each structure around the reacting atoms, with H on its 12 cut bonds. A gas is its own cluster. Those runs are the DFT code's, all-electron and scalar-relativistic, with the functionals in x2c-TZVPPall with added diffuse functions, and with no counterpoise correction. Whatever the cluster leaves out, such as most of a molecule's binding by dispersion, stays the hybrid's.", "zero_point_terms": "They are harmonic, from the vibrations of 9 atoms at and around the reacting bonds, with all the others held.", "warnings": "The optimiser's points go through the program's interface for dynamics, which can warn of a trajectory's energy whenever the search jumps to an unrelated structure. A real change of electronic state at a given structure shows against its single point, and is then listed as a doubt."}, "known_errors": ["For five abstractions of H from silanes and germane by H or Br atoms in the gas, whose measured activation energies are 0.03 to 0.22 eV, r²SCAN+rVV10 and HSE06-D3(BJ) gave no barrier, and CCSD(T) on r²SCAN+rVV10's paths was 67% too low, so all missed our mark. The highest step of one atom's removal didn't predict the measured activation energies of eight whole etches of Si and SiO₂, and missed our mark. Three of those, all by halogens or their atoms, had a stage for which no path to a stable product was found, and the other five were off by 0.8 eV on average (about 80%).", "In a random 44 steps with a whole barrier, a harder search from another seed moved that by a mean 0.04 eV (3%), and lowered no highest saddle by over 0.05 eV, but in two it found only a barrier 0.3 or 0.5 eV (5 or 48%) higher. Of eight with a partial or stray path, it lowered one by 1.05 eV (75% of those barriers' mean). Of 11 with no barrier, it gave a saddle in one. ", "Energies are electronic ones, extrapolated to no smearing, with no zero-point, thermal or entropy terms and no spin–orbit coupling. They hold for this slab and coverage, and the slab's size wasn't varied for this case."], "doubts": ["Semilocal DFT spreads an unpaired electron too widely, which usually lowers a radical's barriers, and can remove them.", "Spin–orbit coupling is left out. It lowers a free halogen atom more than a bound one, so energies from the gas are too low, slightly for Cl and most for I.", "Some of these results are doubtful; see the notes after them."], "reacting_bonds": {"mechanism_searched": "The radical binds to the reacting Sn atom, and the bond parts. An attack on the bond's other atom is another step.", "site_and_mechanism": "directly", "bonds_to_form": ["Sn49–Cl81"], "bonds_to_break": ["Sn49–Si52"]}, "outcome": "No stable product was found. The atoms were dragged into the product's bonding, and fell out of it when they were let go.", "values": [{"quantity": "barrier", "definition": "No saddle was found, in r²SCAN+rVV10. The other methods didn't test that.", "eV": null}, {"quantity": "adsorption energy", "definition": "The energy of the adsorbed complex less that of the reactants apart. It's negative where the gas binds, before it reacts. Only places near the reacting sites were searched.", "eV": {"r²SCAN+rVV10": -0.37, "HSE06-D3(BJ)": -0.28, "rev-vdW-DF2": -0.48, "RPBE": -0.17, "ωB97M-V on a cluster": -0.17}, "agreement": "The slab's 3 methods with dispersion agree on the sign, and span 0.20 eV, or 54% of r²SCAN+rVV10's value. RPBE, without dispersion, has the same sign as r²SCAN+rVV10.", "zero_point_term_to_add_eV": {"r²SCAN+rVV10": 0.01}}], "states": {"about": "All of these are r²SCAN+rVV10's, unless a key names another method. An atom's number is its place in the cell, and a bonded neighbour is any atom within about 1.3 times the sum of the covalent radii, which at a saddle can be a mere contact. Energies count from the surface before the step, with any arriving gas far away. Bader's charges are left out where their basins were doubtful, and on a slab with covalent bonds between like atoms, where their signs can mislead. Löwdin's are on another scale, and are too positive by the electrons that their orbitals miss, as their mean shows. Atoms' moments are Hirshfeld's. A slab's gap and edges are those of the whole thin slab at its k-points, surface states and underside included, so they aren't the material's own. Those points omit Γ, so they can overstate even the slab's gap, and serve only to compare states. The dipole is the whole cell's, and is positive where its positive end is on top.", "in_order": [{"state": "the surface before the step", "is": "a minimum", "lengths_Å": {"Sn49–Si52": 2.63}, "bonded_neighbours_Å": {"Sn49": "Cl73 2.34, Si48 2.57, Si41 2.57, Si52 2.63", "Si52": "Cl76 2.05, Si44 2.35, Si43 2.35, Sn49 2.63"}, "loewdin_charges_e": {"Sn49": 0.51, "Si52": 0.34, "mean of all atoms": 0.04}, "gap_eV": {"r²SCAN+rVV10": 1.47, "HSE06-D3(BJ)": 1.91}, "band_edges_from_the_vacuum_eV": {"r²SCAN+rVV10": {"highest_filled": -6.25, "lowest_empty": -4.78}, "HSE06-D3(BJ)": {"highest_filled": -6.57, "lowest_empty": -4.66}}, "dipole_e_Å": -0.74}, {"state": "the arriving gas", "is": "an atom of Cl", "bonded_neighbours_Å": {"Cl81": "none"}, "loewdin_charges_e": {"Cl81": 0.01, "mean of all atoms": 0.01}, "moments_muB": {"molecule": 1.0, "Cl81": 1.0}}, {"state": "the adsorbed complex", "is": "a minimum off the path, the lowest that was found with the gas whole, which may lie at another site", "energy_eV": -0.37, "lengths_Å": {"Cl81–Cl73": 2.71, "Cl81–Cl80": 3.49}, "bonded_neighbours_Å": {"Cl73": "Sn49 2.37", "Cl80": "Si56 2.05", "Cl81": "none"}, "loewdin_charges_e": {"Cl73": -0.17, "Cl80": -0.17, "Cl81": -0.19, "mean of all atoms": 0.04}, "moments_muB": {"cell": 1.0, "Cl81": 0.74, "Cl73": 0.17}, "gap_eV": {"r²SCAN+rVV10": 0.46, "HSE06-D3(BJ)": 1.06}, "dipole_e_Å": -1.02}, {"state": "the path's start", "is": "a minimum", "energy_eV": -0.29, "lengths_Å": {"Sn49–Cl81": 4.55, "Sn49–Si52": 2.64}}, {"state": "the path's end", "is": "no minimum, but the point to which the atoms were dragged", "energy_eV": -1.39, "lengths_Å": {"Sn49–Cl81": 2.35, "Sn49–Si52": 3.33}}]}, "structures": {"about": "Positions in Å of the reacting groups and the atoms that hold them, with the vacuum along +z. The minima and saddles are r²SCAN+rVV10's. The slab is periodic in its plane, so two bonded atoms may be printed a cell apart.", "the path's start": "Si41 4.19 6.83 13.71; Si43 4.01 1.40 13.73; Si44 6.75 4.14 13.73; Si48 1.33 3.96 13.72; Sn49 3.20 4.96 15.17; Si52 5.06 3.09 14.99; Cl73 2.62 5.62 17.32; Cl76 5.82 2.40 16.79; Cl81 4.09 2.58 18.95"}, "notes_on_the_results": {"doubts": ["One of the adsorbed forms that were tried reacted as DFT relaxed it, by this step or another, so there may be a way with no barrier."]}, "run_times": ["r²SCAN+rVV10 relaxation, with the learned potential PET-MAD choosing the steps, 8 runs (80 to 81 atoms): 47 to 1,105 s each on 16 vCPUs (AMD EPYC, Intel Xeon).", "r²SCAN+rVV10 single point, with a search for lower electronic states, 10 runs (80 to 81 atoms): 123 to 235 s each on 16 vCPUs (AMD EPYC, AMD EPYC 9755, Intel Xeon, Intel Xeon Platinum 8488C).", "search for the step's paths with the learned potential PET-MAD and D3(BJ) (81 atoms): 823 s on 16 vCPUs (Intel Xeon).", "starts for a second search with the learned potential PET-MAD and D3(BJ) (81 atoms): 138 s on 8 vCPUs (AMD EPYC).", "searches for saddles and their ends with a learned potential, and not DFT (81 atoms): 38 s on one shared H100.", "r²SCAN+rVV10 relaxation of a molecule in the DFT code, with the learned potential PET-MAD choosing the steps (1 atoms): 75 s on 8 vCPUs (AMD EPYC).", "r²SCAN+rVV10 single point of a molecule in the DFT code, with a search for lower electronic states (1 atoms): 127 s on 8 vCPUs (AMD EPYC).", "r²SCAN+rVV10 search for saddles and their ends in the DFT code, with the learned potential PET-MAD choosing the steps, 2 runs (81 atoms): 2,455 to 3,915 s each on 16 vCPUs (AMD EPYC, Intel Xeon).", "search for the lowest product with the learned potential PET-MAD and D3(BJ) (81 atoms): 138 s on 16 vCPUs (Intel Xeon).", "first guesses at the step's saddles with the learned potential PET-MAD and D3(BJ) (81 atoms): 92 s on 16 vCPUs (AMD EPYC).", "relaxations with a learned potential, and not DFT (81 atoms): 34 s on one shared H100.", "rev-vdW-DF2 single point of a molecule in the DFT code, with a search for lower electronic states (1 atoms): 102 s on 8 vCPUs (AMD EPYC).", "RPBE single point of a molecule in the DFT code, with a search for lower electronic states (1 atoms): 35 s on 8 vCPUs (AMD EPYC).", "HSE06-D3(BJ) single point of a molecule in the DFT code, with a search for lower electronic states (1 atoms): 33 s on 8 vCPUs (AMD EPYC).", "rev-vdW-DF2 single point, with a search for lower electronic states, 3 runs (80 to 81 atoms): 56 to 166 s each on 16 vCPUs (AMD EPYC).", "RPBE single point, with a search for lower electronic states, 3 runs (80 to 81 atoms): 45 to 62 s each on 16 vCPUs (AMD EPYC, Intel Xeon).", "HSE06-D3(BJ) single point, with a search for lower electronic states, 3 runs (80 to 81 atoms): 15 to 24 s each on one H100.", "r²SCAN+rVV10 force constants by finite differences in the DFT code, 2 runs (80 to 81 atoms): 391 to 808 s each on 16 vCPUs (AMD EPYC).", "r²SCAN+rVV10 force constants by finite differences in the DFT code (1 atoms): 80 s on 8 vCPUs (AMD EPYC).", "search for open lines to the bond with the learned potential PET-MAD and D3(BJ) (81 atoms): 662 s on 16 vCPUs (AMD EPYC).", "r²SCAN+rVV10 search for a direct attack in the DFT code, with the learned potential PET-MAD choosing the steps, 5 runs (81 atoms): 944 to 2,757 s each on 16 vCPUs (AMD EPYC, Intel Xeon).", "search for an intact product with the learned potential PET-MAD and D3(BJ) (81 atoms): 356 s on 16 vCPUs (AMD EPYC).", "single points of a molecule or a capped cluster in HSE06-D3(BJ), ωB97M-V, r²SCAN+rVV10, in a triple-zeta basis, in the DFT code, 4 runs (1 to 24 atoms): 4 to 183 s each on 8 vCPUs (AMD EPYC, AMD EPYC 9755, Intel Xeon)."]}